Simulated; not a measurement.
{"formula": "Co5Al", "space_group": "C2/m", "property": "electric field gradients and quadrupole couplings", "method": {"name": "r²SCAN", "program": "dft", "known_error": "In our tests on 74 crystals, none a known magnet or with a U, 83 quadrupole couplings lay typically 10% from the measured ones, but small ones can be far off, and in four salts with nearly degenerate d orbitals Fe's Mössbauer splittings were mostly 1.6 to 3 times too large."}, "notes": ["The gradients are for atoms at rest. Vzz is the tensor's principal value of largest size. A coupling is the size of eQVzz/h, for the isotope's tabulated quadrupole moment Q (Stone, IAEA, INDC(NDS)-0833, 2021). A site's number counts its element's sites in the structure's order.", "The gradients are those of the magnetic state, whose order, uneven filling of the orbitals or slight distortion can give a site a gradient or an asymmetry that the structure's symmetry forbids. Where it makes a site's atoms differ, the largest is given. An NQR line leaves out the hyperfine field of that order, which would split it.", "The remaining notes are on the crystal's structure and ground state.", "r²SCAN puts the magnetic metals Cr, Fe and Co too low in energy beside many of their compounds, so one that has been made can seem unstable, most of all where that element is among its competing phases.", "r²SCAN can give a metal moments that are too large, or that the real one lacks, and can choose the wrong order."], "caution": "Some of these results are doubtful; see the notes after them.", "values": {"sites": {"Co1": {"Vzz_1e21_V_per_m2": 0.93, "asymmetry": 0.1, "isotope": "59Co", "quadrupole_coupling_size_MHz": 9.49, "highest_NQR_line_MHz": 2.03}, "Co2": {"Vzz_1e21_V_per_m2": -0.93, "asymmetry": 0.96, "isotope": "59Co", "quadrupole_coupling_size_MHz": 9.41, "highest_NQR_line_MHz": 1.82}, "Co3": {"Vzz_1e21_V_per_m2": -1.61, "asymmetry": 0.42, "isotope": "59Co", "quadrupole_coupling_size_MHz": 16.3, "highest_NQR_line_MHz": 3.43}, "Al": {"Vzz_1e21_V_per_m2": 0.43, "asymmetry": 0.63, "Vzz_axis": "along b", "isotope": "27Al", "quadrupole_coupling_size_MHz": 1.54, "highest_NQR_line_MHz": 0.433}}}, "structure": {"cell": {"a": 8.905, "b": 2.841, "c": 5.654, "beta": 108.46}, "sites": [["Co", "2a", 0, 0, 0], ["Co", "4i", 0.3281, 0, 0.6705], ["Co", "4i", 0.3337, 0, 0.1605], ["Al", "2c", 0, 0, 0.5]], "relaxed_in": "r²SCAN", "starting_structure": "a calculated one from the Alexandria database"}, "ground_state": {"method": "r²SCAN", "program": "dft", "energy_above_hull_meV_per_atom": 47, "magnetic_order": "ferromagnetic"}, "notes_on_the_results": {"notes": ["By Löwdin's projections, Al's p orbital along the axis of Vzz holds 0.84 electrons, and the two across it 1.00 each on average. These counts move charge from anions to cations, so they compare only between sites with like neighbours, and to about 0.03 electron. In our tests an imbalance of under 0.2 electron followed the gradient poorly.", "At Co1, Co2 and Co3, a coarser mesh of k-points may change the gradient by up to a quarter, or by 0.04 × 10²¹ V/m² where it is small.", "Where the asymmetry is near 1, Vzz's sign and axis say little.", "The remaining notes are on the crystal's structure and ground state.", "The crystal's relaxation began in space group Cm with 6 atoms in the primitive cell, and ended within 0.03 Å of the higher symmetry of space group C2/m."]}, "run_times": {"this_property": ["r²SCAN single point with electric field gradients, 2 runs (6 atoms, spin-polarised): 91 s (2,940 k-points) and 2.4 min (6,075 k-points) on 16 vCPUs.", "r²SCAN single point (6 atoms, 1,620 k-points, spin-polarised): 47 s on 16 vCPUs (AMD EPYC).", "Together these used 75 vCPU-minutes."]}}